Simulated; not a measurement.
{"formula": "Li3MgNi3O8", "space_group": "P1", "property": "magnetic ground state among collinear orders", "method": {"name": "r²SCAN+U (U = 2.4 eV on Ni)", "program": "dft", "known_error": "On oxides and halides with a U in our tests, it told rightly whether a magnet has a net moment or is an antiferromagnet in 158 of 184, missed measured ordered moments by 0.3 μB on average, and gave an order to 10 of 11 that really have none. Its competing phases and elements may have used any of our builds. Put on one zero, their energies agreed within 0.13 meV per atom in nine of ten, but about one magnetic run in fifty ended in another state."}, "notes": ["The moments are spins alone, and a site's is that within a sphere whose radius is about 0.4 of its atom's shortest bond.", "A label such as Ni3 counts that element's sites, in the structure's order.", "In our tests on oxides, the gap in r²SCAN with a U missed measured ones by 0.5 eV on average, and was about as often too wide as too narrow."], "caution": "Some of these results are doubtful; see the notes after them.", "structure": {"cell": {"a": 4.849, "b": 5.031, "c": 5.726, "alpha": 91.28, "beta": 90.82, "gamma": 107.38}, "sites": [["Li", "1a", 0, 0, 0], ["Li", "1a", 0.0139, 0.005, 0.4631], ["Li", "1a", 0.5249, 0.0128, 0.6885], ["Mg", "1a", 0.0167, 0.5107, 0.7216], ["Ni", "1a", 0.014, 0.5024, 0.2241], ["Ni", "1a", 0.5164, 0.5081, 0.4672], ["Ni", "1a", 0.5163, 0.5037, 0.9725], ["O", "1a", 0.2504, 0.7102, 0.9947], ["O", "1a", 0.2559, 0.7157, 0.4632], ["O", "1a", 0.2595, 0.2858, 0.236], ["O", "1a", 0.3099, 0.2907, 0.7068], ["O", "1a", 0.7436, 0.7459, 0.6999], ["O", "1a", 0.7513, 0.7097, 0.227], ["O", "1a", 0.7735, 0.297, 0.4551], ["O", "1a", 0.7803, 0.2948, 0.978]], "relaxed_in": "r²SCAN+U (U = 2.4 eV on Ni)", "starting_structure": "a calculated one from the Materials Project"}, "values": {"magnetic_order": "ferromagnetic", "kind_of_order_is_decided_in_this_method": false, "net_moment_μB_per_formula_unit": 1.0, "magnetisation_T": 0.087, "site_moments_μB": {"Ni3": 0.98, "O1": -0.06, "O3": 0.07, "O5": 0.07, "O8": -0.05}, "list_of_orders": [{"order": "parallel spins", "energy_meV_per_magnetic_atom": 0}, {"order": "spins opposed in all of the Ni3–Ni3 pairs at 4.85 Å, all at 5.03 Å and none at 5.73 Å", "energy_meV_per_magnetic_atom": 0.0}, {"order": "spins opposed in all of the Ni3–Ni3 pairs at 4.85 Å, none at 5.03 Å and all at 5.73 Å", "energy_meV_per_magnetic_atom": 0.2}, {"order": "spins opposed in none of the Ni3–Ni3 pairs at 4.85 Å, all at 5.03 Å and all at 5.73 Å", "energy_meV_per_magnetic_atom": 0.2}]}, "ground_state": {"method": "r²SCAN+U", "program": "dft", "energy_above_hull_meV_per_atom": 73}, "notes_on_the_results": {"notes": ["By their coarse meshes of k-points, the list's energies can be several meV off.", "The lowest orders that were compared lie within 1 meV per magnetic atom of each other, so in this method the crystal would order only below about 10 K, if at all, unless other pairs of spins couple more strongly.", "The magnetic order is undecided, since the lowest states are too close to rank with confidence. One of them has opposed spins and no net moment, and the values are for another.", "This is the lowest state found from nine collinear starts. The list's distances and energies, per magnetic atom, are from rougher runs with fewer k-points, on the structure relaxed from parallel spins. With the full k-points, and relaxed only where that promised a gain, the best other state lies within 0.1 meV per magnetic atom of it. The gap depends on the order: in r²SCAN+U and on the same k-points, another state, with opposed spins and no net moment, has a gap that is 0.06 eV wider. In the rougher runs, an opposed order at +0.2 meV per magnetic atom has a gap in r²SCAN+U that is 0.35 eV wider than parallel spins'. The list leaves out further states, from +0.2 up. The atoms that count as magnetic here are 1/3 of the Ni.", "The electrons with a U may settle in several states, and this is the lowest that a search found in this cell."]}}